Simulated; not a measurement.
{"formula": "KCoF3", "space_group": "Pm-3m", "property": "the thermal expansion, the Grüneisen parameter, and the volume and bulk modulus when warm", "method": {"name": "quasi-harmonic phonons, starting from the crystal as relaxed in r²SCAN+U (U = 2.3 eV on Co)", "program": "The DFT code; the learned potential PET-OMat", "settings": {"functional": "r2SCAN+U", "axes": false}, "run_in": "r²SCAN+U", "by_quantity": ["bulk modulus: r²SCAN+U, Reuss's bound at 300 K", "Grüneisen parameter, linear thermal expansion: r²SCAN+U, quasi-harmonic to first order, at 300 K", "heat capacity: r²SCAN+U, quasi-harmonic to first order, at constant pressure, with the electrons' part, if any, at 300 K", "mean linear thermal expansion: r²SCAN+U, quasi-harmonic to first order"], "in_general": "Phonons at a few wavevectors are calculated with the crystal pulled and pushed, after relaxing it in the chosen functional. Grüneisen's relation gives the expansion, at the volume of 0 K. Further anharmonicity and magnetic disorder are left out. For 50 simple crystals at 300 K, PBEsol and r²SCAN were typically 5–10% off measurement, and one time in ten a quarter off (Adachi, 2009; Corruccini and Gniewek, 1961; others). The DFT code gives the forces and stresses. Our own scripts take the compliance and the phonons by finite differences, and sum over the modes. Learned potentials, on structures that they relaxed, usually guide the choice of wavevectors and swelling.", "caveats": ["Learned potentials only chose its wavevectors and screened its stability.", "Here the full approximation takes each frequency as a straight line in the strain. In our test on seven cubic crystals, a fifth to a third of its rise over the first-order value came from that simplification.", "This first-order formula was chosen here over the full quasi-harmonic one because it matched measured expansions better, and this crystal may have been among those compared."]}, "values": {"mean_linear_thermal_expansion_at_300_K_by_r²SCAN+U_in_10⁻⁶/K": 14.3, "mean_linear_thermal_expansion_from_300_to_1000_K_by_r²SCAN+U_in_10⁻⁶/K": 15.9, "mean_Grüneisen_parameter_at_300_K_by_r²SCAN+U": 1.25, "thermal_pressure_coefficient_at_300_K_by_r²SCAN+U_in_MPa/K": 3.42, "Reuss_bulk_modulus_at_300_K_by_r²SCAN+U_in_GPa": "76.9 (and 82.3 at 0 K without vibrations)", "heat_capacity_at_constant_pressure_at_300_K_by_r²SCAN+U_in_J/(K·mol_of_atoms)": 22.7, "volume_at_300_K_with_vibrations_by_r²SCAN+U_in_Å³_per_atom": "13.66 (and 13.43 without them)", "mean_linear_thermal_expansion_at_300_K_in_the_full_quasi-harmonic_approximation_by_r²SCAN+U_in_10⁻⁶/K": 15.5, "share_of_the_positive_part_of_the_expansion_at_300_K_that_modes_with_a_negative_Grüneisen_parameter_cancel_by_r²SCAN+U_in_%": 0}, "structure": {"cell": {"a": 4.064}, "sites": [["K", "1a", 0, 0, 0], ["Co", "1b", 0.5, 0.5, 0.5], ["F", "3c", 0, 0.5, 0.5]], "relaxed_in": "r²SCAN+U (U = 2.3 eV on Co)", "starting_structure": "a measured one from the Crystallography Open Database"}, "notes_on_the_results": {"notes": ["Thermal expansion, quasi-harmonic to first order, in the DFT code with r²SCAN+U. The phonons are frozen waves at one special wavevector, in a supercell of 20 atoms, with the crystal pulled and pushed by up to 0.8%. The wavevectors were chosen by the learned potential PET-OMat, which gives 17.0 × 10⁻⁶/K for the mean coefficient, on a structure that the potential relaxed and DFT didn't. In our tests such a set typically missed a denser one's mean coefficient by 1%, and one time in ten by 4%.", "At 300 K the mean linear coefficient is 14.3 × 10⁻⁶/K. The mean coefficient is 7.9 at 100 K, 12.4 at 200 K, 15.2 at 400 K, 15.7 at 500 K, 16.1 at 700 K and 16.4 at 1000 K, and averages 15.9 from 300 to 1000 K. By 1300 K its mean length has changed by over 1.7%, beyond which this first-order theory isn't trusted. At face value, and if the crystal stays solid, it gives 16.5 at 1300 K. The modes and the stiffness are kept as at 0 K, so a real crystal's coefficient usually rises further when hot.", "At 300 K the coefficient is the mean Grüneisen parameter, 1.25, times the heat capacity, 2.74 J/(K cm³), over three times the bulk modulus, 79.5 GPa by Reuss's bound, all at the volume that zero-point motion gives at 0 K. The first two multiply to the thermal pressure coefficient, by which the pressure rises at fixed volume: 3.42 MPa/K. The full quasi-harmonic approximation, which lets the crystal soften as it swells, gives 15.5 × 10⁻⁶/K, and in insulators tends to overshoot. Here the full approximation takes each frequency as a straight line in the strain. In our test on seven cubic crystals, a fifth to a third of its rise over the first-order value came from that simplification.", "The lowest third of the modes, at 111 cm⁻¹ on average and with 59% of their kinetic energy on K, have a Grüneisen parameter of 1.62, and add 6.8 × 10⁻⁶/K to the mean coefficient. For the middle third (178 cm⁻¹, 85% on F) those are 0.67 and 2.7, and for the highest (371 cm⁻¹, 75% on F) 1.49 and 4.9. In our test, a finer set of wavevectors typically moved such a parameter by under 0.1, but by up to 0.4, and a frequency by up to 6%. No mode at these wavevectors has a negative Grüneisen parameter.", "Zero-point motion changes the static crystal's volume by +0.90%, and warming to 300 K by a further +0.83%, which makes 13.66 Å³ per atom. That takes the bulk modulus from the static crystal's 82.3 GPa to 76.9. The heat capacity at 300 K is 22.3 J/(K·mol of atoms) at constant volume, and 22.7 at constant pressure.", "The calculated modes' frequencies follow, in cm⁻¹ at the volume of 0 K, with each one's Grüneisen parameter under an even pressure in brackets. At X: 94 (0.82), 101 (0.86), 103 (2.35), 107 (2.23), 151 (1.84), 164 (0.42), 168 (0.48), 172 (0.34), 186 (1.93), 199 (0.20), 208 (0.23), 323 (0.62), 429 (2.66), 435 (2.62), 460 (1.83).", "In DFT the crystal is stable at the wavevectors that were calculated, near the volume that zero-point motion gives it, and hasn't been tested elsewhere. It is stable throughout the zone in the learned potential PET-OMat, on a structure that the potential relaxed and DFT didn't. Left out are defects, melting and other changes of phase, and any anharmonicity beyond the modes' shift with strain. The spins keep their order at 0 K, so what its loss does to the volume, which makes Invar and other magnets shrink, is left out too."], "on_the_method": {"caveats": ["The wavevectors were chosen by the learned potential PET-OMat, which gives 17.0 × 10⁻⁶/K for the mean coefficient, on a structure that the potential relaxed and DFT didn't. In our tests such a set typically missed a denser one's mean coefficient by 1%, and one time in ten by 4%.", "For the middle third (178 cm⁻¹, 85% on F) those are 0.67 and 2.7, and for the highest (371 cm⁻¹, 75% on F) 1.49 and 4.9. In our test, a finer set of wavevectors typically moved such a parameter by under 0.1, but by up to 0.4, and a frequency by up to 6%."]}}, "run_times": {"this_calculation": ["The learned potential PET-OMat, relaxation, and quasi-harmonic phonons in supercells (5-atom unit cell): 32 s on 4 vCPUs (Intel Xeon).", "r²SCAN+U single point, 8 runs (10 atoms, 6×6×6 k-mesh, spin-polarised): 21 to 28 s each on 4 vCPUs (AMD EPYC), summing to 3.0 min.", "r²SCAN+U single point, 10 runs (20 atoms, 36 k-points, spin-polarised): 32 to 45 s each on 16 vCPUs (AMD EPYC), summing to 6.3 min.", "Together these used 1.9 vCPU-hours."]}}